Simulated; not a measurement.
{"formula": "Mo0.5Mn0.5B", "space_group": "Cmcm", "property": "random alloy", "of": {"alloy": "Mo1-xMnxB", "x": 0.5}, "method": {"name": "r²SCAN on a special quasirandom cell of 60 atoms, at 0 K and without the entropy of mixing", "program": "The DFT code, and icet 4.0 for the arrangement", "known_error": "We have no test on such alloys, and in our tests on eight alloys of two metals, the mixing energy missed the measured or fitted one by 17 meV per atom on average, and by 48 in Cu–Au."}, "notes": ["The cell's spins were started in the ferromagnetic order that was found for MnB. No other start was tried, so a lower state may exist, and a real alloy's spins may be disordered. The mixing energy is taken from each end member's own lowest state, which for MoB has no moments.", "In our tests on metals, r²SCAN made strong magnets' moments 14% too large on average, and gave moments to many that have no magnetic order, which can also shift a mixing energy.", "The distances are means over each shared site's 7 nearest atoms."], "structure": {"cell": {"a": 3.114, "b": 8.178, "c": 3.018}, "sites": [[{"Mo": 0.5, "Mn": 0.5}, "4c", 0, 0.1443, 0.25], ["B", "4c", 0, 0.4377, 0.25]], "relaxed_in": "r²SCAN", "starting_structure": "one between the relaxed MoB and MnB, both begun in the structure of MoB, which is a calculated one from the Materials Project"}, "values": {"mixing_energy_meV_per_atom": 35.6, "interaction_parameter_eV_per_shared_site": 0.284, "formation_energy_eV_per_atom": -0.45, "net_spin_moment_μB_per_atom": 0.67, "mean_sizes_of_spin_moments_in_atomic_spheres_μB": {"Mn": 2.7}, "density_g_per_cm3": 7.46, "volume_Å3_per_atom": 9.61, "volume_above_vegards_law_percent": 3.4, "mean_nearest_neighbour_distances_Å": {"Mo–B": 2.32, "Mn–B": 2.27}}, "ground_state": {"method": "r²SCAN", "program": "dft", "energy_above_hull_meV_per_atom": 47}, "notes_on_the_results": {"notes": ["Among measured and predicted phases the hull is of MnB (Pnma) and MoB (I4_1/amd), and lies 11 meV per atom below the end members in this structure, from which the mixing energy is taken.", "The mixing energy takes the end members on the cell's own k-points, and would be 35.4 meV per atom with them on their usual meshes. In our tests on small cells of metals, the k-points left errors of up to 4 meV per atom in the mixing energy.", "The structure is the supercell's average, in MoB's symmetry, and the atoms lie up to 0.10 Å from its sites. A learned potential took the relaxation's first steps, and DFT finished it.", "The formation energy is relative to antiferromagnetic δ-Mn (lower in r²SCAN than its usual form), bcc Mo and α-rhombohedral B."]}, "run_times": {"this_property": ["r²SCAN single point, 4 runs (4 atoms): from 5 s (200 k-points, spin-polarised) to 6 s (768 k-points, light settings) on 4 vCPUs (AMD EPYC), summing to 22 s.", "r²SCAN relaxation (4 atoms, 864 k-points, 7 steps): 8 s on 4 vCPUs (AMD EPYC).", "r²SCAN relaxation (4 atoms, 5,400 k-points, 7 steps): 11 s on 16 vCPUs (AMD EPYC).", "r²SCAN single point with band energies (4 atoms, 1,080 k-points, bands at 807 k-points): 6 s on 4 vCPUs (AMD EPYC).", "The learned potential PET-OMat, first guess at the structure, which DFT may not use (4 atoms): 9 s on 4 vCPUs (AMD EPYC).", "r²SCAN single point, 21 runs: from 5 s (4 atoms, 900 k-points, light settings) to 12 s (8 atoms, 450 k-points, spin-polarised, light settings) on 4 vCPUs (Intel Xeon), summing to 2.9 min.", "r²SCAN single point, 8 runs: from 6 s (16 atoms, 288 k-points, spin-polarised, light settings) to 6.2 min (60 atoms, 180 k-points, spin-polarised) on 16 vCPUs (Intel Xeon), summing to 7.8 min.", "r²SCAN relaxation, 7 runs (spin-polarised): from 9 s (4 atoms, 1,200 k-points, 8 steps) to 6.7 min (60 atoms, 80 k-points, 6 steps) on 16 vCPUs (Intel Xeon), summing to 8.3 min.", "r²SCAN single point with band energies (4 atoms, 6,336 k-points, bands at 1,002 k-points, spin-polarised): 24 s on 16 vCPUs (Intel Xeon).", "The learned potential PET-OMat, relaxations of the shaken end members, with the choice of their supercell (60 atoms): 22 s on 4 vCPUs (AMD EPYC).", "icet and the learned potential PET-OMat, search for a special quasirandom structure, and its relaxation to start DFT from (60 atoms): 31 s on 4 vCPUs (AMD EPYC).", "Together these used 4.7 vCPU-hours.", "Its runs, timed or not, include those on its pure end members."]}}